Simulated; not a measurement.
{"material": "amorphous Zr₅₄Ta₂₇Ti₁₉ oxide", "nominal_atomic_percent": {"O": 68.1, "Ta": 8.61, "Ti": 6.06, "Zr": 17.22}, "how_its_cells_were_made": "The learned potential PET-MAD-S 1.6 cooled 6 melts of about 98 atoms (starting temperature 4100 to 4500 K) at 89 to 99 K/ps, with its pressure corrected to DFT's, to 45% of their starting temperature, and then to 300 K in a few ps. VASP, in r²SCAN+rVV10 without spin, then relaxed each glass's atoms and volume at 0 K. Springs kept the hot anions from pairing. So fast a quench leaves more disorder than a real glass has, and the composition may really crystallise or unmix.", "cell": "Number 6 of 6. One cell's values scatter about the glass's.", "atoms_in_the_cell": {"O": 66, "Ta": 8, "Ti": 6, "Zr": 17}, "structure": {"method": "A learned potential's quench, last relaxed in r²SCAN+rVV10 by our DFT code.", "cubic_cell_side_angstrom": 10.662, "positions_angstrom": {"O": [[4.42, 2.04, 7.37], [5.5, 6.41, 4.67], [5.4, 9.31, 10.52], [3.5, 5.14, 0.6], [9.48, 8.16, 4.75], [5.58, 6.81, 1.48], [0.3, 8.8, 2.08], [7.26, 0.43, 1.45], [7.36, 2.16, 3.32], [9.39, 10.41, 9.41], [10.62, 1.88, 8.7], [5.68, 4.02, 1.8], [9.92, 1.52, 1.39], [3.44, 7.48, 7.31], [2.06, 0.1, 7.77], [4.7, 9.88, 7.7], [1.01, 6.39, 1.11], [8.69, 10.2, 3.65], [6.89, 0.36, 8.64], [2.8, 9.74, 10.29], [4.92, 1.3, 2.77], [7.15, 7.98, 3.59], [0.7, 1.91, 3.89], [5.33, 6.72, 9.37], [7.47, 2.56, 7.4], [7.13, 5.23, 6.82], [3.9, 4.99, 6.94], [5.36, 9.54, 2.58], [1.62, 5.7, 6.15], [4.02, 8.41, 4.53], [0.63, 4.61, 3.47], [5.45, 2.98, 5.05], [0.53, 6.91, 7.97], [6.42, 7.91, 6.67], [9.36, 3.37, 5.05], [4.8, 1.31, 10.48], [0.09, 9.0, 6.76], [1.6, 7.73, 4.79], [3.47, 6.37, 3.13], [3.25, 0.22, 5.14], [8.33, 8.67, 1.07], [2.46, 0.29, 2.26], [3.04, 3.06, 2.34], [8.47, 9.98, 6.95], [9.32, 6.51, 2.5], [9.99, 1.14, 6.22], [2.64, 7.21, 9.83], [8.81, 7.15, 7.07], [9.91, 4.31, 9.82], [0.47, 8.82, 9.97], [7.59, 5.01, 4.19], [2.04, 4.11, 8.9], [3.5, 4.24, 4.42], [7.34, 5.44, 10.48], [0.64, 10.16, 4.49], [1.99, 2.76, 6.25], [1.01, 3.71, 1.02], [1.64, 1.54, 10.59], [5.4, 4.06, 9.45], [7.64, 2.32, 10.33], [7.45, 8.49, 8.91], [9.15, 6.84, 9.61], [3.05, 8.56, 1.89], [9.69, 5.85, 5.19], [8.86, 4.01, 1.91], [6.32, 10.59, 5.49]], "Ta": [[5.23, 7.62, 3.14], [0.76, 3.25, 9.84], [0.21, 7.1, 6.01], [5.29, 5.31, 0.26], [4.79, 3.11, 3.17], [9.18, 8.46, 2.7], [1.64, 8.11, 0.68], [8.21, 2.2, 1.47]], "Ti": [[6.57, 9.66, 7.04], [3.7, 3.45, 6.12], [3.56, 0.44, 6.86], [9.5, 4.81, 3.65], [0.34, 2.52, 5.45], [9.82, 10.02, 5.36]], "Zr": [[7.3, 6.44, 8.56], [1.02, 0.08, 9.41], [3.45, 6.5, 5.29], [5.8, 2.2, 9.05], [9.19, 5.64, 0.52], [2.41, 9.5, 3.85], [7.34, 3.59, 5.62], [4.14, 8.4, 9.08], [8.79, 1.15, 7.96], [7.59, 6.79, 5.31], [2.22, 5.06, 2.26], [2.3, 5.98, 8.14], [4.19, 10.56, 1.1], [6.68, 0.2, 3.52], [9.6, 8.46, 8.46], [7.32, 9.91, 10.42], [1.28, 1.89, 2.02]]}}, "density": {"method": "The volume that VASP's r²SCAN+rVV10 gave after the learned potential's quench.", "known_error": "It was 4% from the measured density (root mean square) in 45 oxide glasses and dense films.", "g_per_cm3": 5.95}, "thermal_conductivity": {"method": "Calculated by the harmonic theory of Allen and Feldman, in r²SCAN+rVV10 without spin, by our plane-wave PAW DFT code. That relaxed the cell's atoms again at its volume, to 0.003 eV/Å, and found its force constants by perturbation theory, at 500 eV and Γ. They were interpolated to 4×4×4 wavevectors, with the long-ranged forces of the Born charges. A mode's diffusivity sums its couplings to the others by the heat flux, and we gave that sum's delta function a Gaussian's standard deviation of 1.2 meV, which is four spacings of the lower half of the modes. The modes have Bose–Einstein statistics, and the structure is frozen at every temperature. Anharmonicity, the long free paths of sound waves, any electrons' heat and a film's interfaces are left out.", "known_error": "It usually reads low, and it failed its check on films. For about 55 bulk oxide glasses at room temperature, it gave a median 0.8 of the measured value, and 0.65 to 1.1 for eight in ten. About a quarter of those were measured as diffusivities, which we multiplied by our own heat capacities. For 19 oxide and nitride films the median was 0.8 too, but that range was 0.5 to 1.6, and it predicted the changes between one laboratory's films no better than assuming none. In–Zn and In–Ga–Zn oxides read 0.45 to 0.75, and no oxide of Hf or Zr could be checked. Other temperatures are nearly unchecked, and the cold values can be much lower still, as Si₃N₄'s was at 100 K.", "at_300_k_w_per_m_k": 0.942, "along_x_y_and_z_at_300_k_w_per_m_k": [0.905, 0.968, 0.953], "by_temperature_w_per_m_k": {"100 K": 0.445, "150 K": 0.631, "200 K": 0.769, "250 K": 0.87, "300 K": 0.942, "400 K": 1.03, "500 K": 1.09, "600 K": 1.12}}, "dielectric_response": {"method": "Perturbation theory in r²SCAN+rVV10 by our DFT code, on a shifted 2×2×2 mesh, with the ions' part from the harmonic modes at Γ. One soft mode can dominate that part in a cell.", "known_error": "These weren't themselves checked against measurements. In 356 oxide cells both constants were a median 2% above those of a method in VASP, whose static constant erred by about 25% against measured oxides. That one was 1.6 to 1.8 times too high for five of nine films with much La or Zr, and only 0.4 to 0.6 of the four highest measured constants, those of Nb₂O₅, SrTa₂O₆, LaLuO₃ and a bismuth borate.", "electronic_dielectric_constant": 4.75, "static_dielectric_constant": 22.6, "mean_born_charges_e": {"O": -2.57, "Ta": 5.96, "Ti": 4.88, "Zr": 5.43}}, "run_times": ["r²SCAN+rVV10 relaxation, perturbation theory with a field and Allen–Feldman sums in our DFT code (97 atoms): 596 s on 16 vCPUs (AMD EPYC)."]}